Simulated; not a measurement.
{"formula": "K3NS2O6·H2O", "space_group": "P-1", "property": "spin–orbit splittings at the band edges", "method": {"name": "r²SCAN with spin–orbit coupling", "program": "dft", "known_error": "In our tests on 11 semiconductors with no atom heavier than tellurium, r²SCAN's split-off energies were typically 5% under the measured ones (in Carrier and Wei, arXiv:cond-mat/0403409), while its gaps are usually too narrow, and its spin splittings have had only one test against measurement (Sakano et al., arXiv:1205.3005)."}, "notes": ["The bands, and so the gap, were made self-consistent with spin–orbit coupling, with no atom moved.", "The crystal has an inversion, which with time reversal keeps every level twofold, so no band's spins are split.", "Coordinates of k are in the reciprocal axes of the conventional cell.", "The remaining notes are on the crystal's structure and ground state.", "The gap in r²SCAN is typically 20 to 30% too narrow, by our tests."], "values": {"r²SCAN_gap_without_the_coupling_eV": 5.51, "r²SCAN_gap_with_the_coupling_eV": 5.51, "valence_top_at": "near k = (0.46, −0.08, 0.04)", "conduction_bottom_at": "Γ", "valence_spin_splitting_meV": 0, "valence_spin_splitting_coefficient_α_eV_Å": 0, "conduction_spin_splitting_meV": 0, "conduction_spin_splitting_coefficient_α_eV_Å": 0}, "structure": {"cell": {"a": 6.727, "b": 7.881, "c": 8.194, "alpha": 98.49, "beta": 91.01, "gamma": 103.4}, "sites": [["K", "2i", 0.1692, 0.169, 0.4255], ["K", "2i", 0.1839, 0.5537, 0.7601], ["K", "2i", 0.2965, 0.1516, 0.9342], ["N", "2i", 0.2525, 0.6229, 0.1243], ["H", "2i", 0.2719, 0.7962, 0.5253], ["H", "2i", 0.4048, 0.9503, 0.6507], ["S", "2i", 0.1842, 0.8066, 0.1475], ["S", "2i", 0.3547, 0.5611, 0.2777], ["O", "2i", 0.0239, 0.808, 0.2686], ["O", "2i", 0.103, 0.8163, 0.9823], ["O", "2i", 0.2162, 0.5541, 0.4167], ["O", "2i", 0.2652, 0.897, 0.6075], ["O", "2i", 0.3609, 0.9587, 0.1999], ["O", "2i", 0.3805, 0.3838, 0.2141], ["O", "2i", 0.4458, 0.317, 0.6698]], "relaxed_in": "r²SCAN", "starting_structure": "a measured one from the Crystallography Open Database"}, "ground_state": {"method": "r²SCAN", "program": "dft", "energy_above_hull_meV_per_atom": 92, "magnetic_order": "none"}, "notes_on_the_results": {"notes": ["Without the coupling, neither edge is a threefold level that lies clear of the other bands, so no split-off energy is given."]}, "run_times": {"this_property": ["r²SCAN+SOC single point with band energies (30 atoms, 24 k-points, with a search for the band edges over many further k-points): 28 s on 16 vCPUs (AMD EPYC)."]}}